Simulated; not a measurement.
{"formula": "Mn2Fe", "space_group": "Cmcm", "property": "electric field gradients and quadrupole couplings", "method": {"name": "r²SCAN", "program": "dft", "known_error": "In our tests on 74 crystals, none a known magnet or with a U, 83 quadrupole couplings lay typically 10% from the measured ones, but small ones can be far off, and in four salts with nearly degenerate d orbitals Fe's Mössbauer splittings were mostly 1.6 to 3 times too large."}, "notes": ["The gradients are for atoms at rest. Vzz is the tensor's principal value of largest size. A coupling is the size of eQVzz/h, for the isotope's tabulated quadrupole moment Q (Stone, IAEA, INDC(NDS)-0833, 2021). A site's number counts its element's sites in the structure's order.", "The gradients are those of the magnetic state, whose order, uneven filling of the orbitals or slight distortion can give a site a gradient or an asymmetry that the structure's symmetry forbids. Where it makes a site's atoms differ, the largest is given. An NQR line leaves out the hyperfine field of that order, which would split it.", "The remaining notes are on the crystal's structure and ground state.", "r²SCAN puts the magnetic metals Cr, Fe and Co too low in energy beside many of their compounds, so one that has been made can seem unstable, most of all where that element is among its competing phases.", "r²SCAN can give a metal moments that are too large, or that the real one lacks, and can choose the wrong order.", "r²SCAN's large moments on Mn made several metals' volumes over 5% too large in our tests."], "caution": "Some of these results are doubtful; see the notes after them.", "structure": {"cell": {"a": 2.682, "b": 13.938, "c": 4.349}, "sites": [["Mn", "4c", 0, 0.0603, 0.25], ["Mn", "4c", 0, 0.388, 0.25], ["Fe", "4c", 0, 0.7309, 0.25]], "relaxed_in": "r²SCAN", "starting_structure": "a calculated one from the Alexandria database"}, "values": {"sites": {"Mn1": {"Vzz_1e21_V_per_m2": 1.13, "asymmetry": 0.67, "Vzz_axis": "along a (towards a neighbouring Mn)", "isotope": "55Mn", "quadrupole_coupling_size_MHz": 9.01, "highest_NQR_line_MHz": 2.52}, "Mn2": {"Vzz_1e21_V_per_m2": -2.89, "asymmetry": 0.16, "Vzz_axis": "along b", "isotope": "55Mn", "quadrupole_coupling_size_MHz": 23.1, "highest_NQR_line_MHz": 6.88}, "Fe": {"Vzz_1e21_V_per_m2": -2.96, "asymmetry": 0.05}}}, "ground_state": {"method": "r²SCAN", "program": "dft", "energy_above_hull_meV_per_atom": 100, "magnetic_order": "ferrimagnetic"}, "notes_on_the_results": {"notes": ["By Löwdin's projections, Mn1's d orbitals hold 5.60 electrons, and dxy + dx²−y² − (dxz + dyz)/2 − dz² is −0.04, with z along the axis of Vzz; Mn2's d orbitals hold 5.71 electrons, and dxy + dx²−y² − (dxz + dyz)/2 − dz² is −0.09, with z along the axis of Vzz. These counts move charge from anions to cations, so they compare only between sites with like neighbours, and to about 0.03 electron. A positive imbalance makes Vzz more positive, but uneven p orbitals, which aren't counted, often outweigh it.", "At Fe, a coarser mesh of k-points may change the gradient by up to a quarter, or by 0.04 × 10²¹ V/m² where it is small.", "The remaining notes are on the crystal's structure and ground state.", "Another structure of this formula, one from Alexandria in space group I4/mmm, lies 50 meV per atom below the crystal."]}, "run_times": {"this_property": ["r²SCAN single point with electric field gradients, 2 runs (6 atoms, spin-polarised): 34 s (2,250 k-points) and 39 s (4,800 k-points) on 16 vCPUs (AMD EPYC).", "r²SCAN single point (6 atoms, 1,120 k-points, spin-polarised): 79 s on 4 vCPUs (AMD EPYC).", "Together these used 25 vCPU-minutes."]}}